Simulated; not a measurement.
{"formula": "CaCN2", "space_group": "R-3m", "property": "point defect", "of": {"defect": "interstitial Ca"}, "method": {"name": "r²SCAN supercell at one k-point, searched from several starting structures in PBEsol, relaxed in VASP, given its energies by single points in our DFT code, corrected for its size, and set against HSE06's band edges", "program": "VASP 6.6.1 for the supercells' structures, with our DFT code for their energies, our DFT code for the band edges and the permittivity, and pydefect 0.10.1 for the correction", "known_error": "This sort of defect wasn't checked systematically, but donors' levels deeper than 0.1 eV were 0.4 eV from measured ones on average, and anion vacancies' 0.6 eV; formation energies were 0.5 eV off for Schottky and Frenkel pairs, nearly all in halides, and a like calculation of neutral oxygen vacancies was 0.8 eV off. All those tests but the oxygen vacancies' had VASP's energies for the supercells, and not our DFT code's. The cells weren't relaxed again in our DFT code, which would usually change the energies only slightly. A capture's relaxation and emission peak are more sensitive to that."}, "notes": ["Charges from +2 to −4 were calculated, in a supercell of 64 atoms whose images lie 9.8 Å apart. There, at one mean-value k-point, away from Γ, VASP relaxed 15 defect structures with PBEsol, and then, with r²SCAN, the best at each charge that the defect held. A relaxation stops, often at its first step in the second functional, once it is predicted to gain under 4 meV more in the first or 8 meV in the second, and that gain is counted. One that runs out of steps may have up to 50 meV left. The size correction (after Kumagai and Oba) uses a static permittivity of 6.1 to 10.3 by axis.", "Only its likeliest places were calculated, so a lower one may have been missed. Only the nearest neighbours are listed, so longer bonds may be left out. HSE06 often makes so wide a gap too narrow, by a few tenths of an eV or, in the widest, by over 2 eV, so levels may lie further from one edge or both than is given, and one just inside the true gap may be missed. The edges' error also passes into the formation energies of charged states, and of those with a shallow or localised carrier.", "The remaining notes are on the crystal's structure and ground state.", "The gap in r²SCAN is typically 20 to 30% too narrow, by our tests."], "caution": "Some of these results are doubtful; see the notes after them.", "structure": {"cell": {"a": 3.683, "c": 14.795}, "sites": [["Ca", "3a", 0, 0, 0], ["C", "3b", 0, 0, 0.5], ["N", "6c", 0, 0, 0.417]], "relaxed_in": "r²SCAN", "starting_structure": "a measured one from the Crystallography Open Database"}, "values": {"host_band_gap_eV": 4.82, "stable_charges": [2, 1, 0], "further_charges_may_be_stable": true, "transition_levels": [{"charges": "+2/+1", "above_valence_band_eV": 2.52, "below_conduction_band_eV": 2.3}, {"charges": "+1/0", "above_valence_band_eV": 3.04, "below_conduction_band_eV": 1.78}], "formation_energy_with_fermi_level_at_valence_band_top_eV": {"+2": -2.81, "+1": -0.29, "0": 2.74}, "formation_energy_with_fermi_level_in_mid_gap_eV": 2.0, "growth_for_these_energies": {"favours_the_defect": "most", "chemical_potentials_from_elements_at_0_K_eV": {"Ca": -0.51}, "in_equilibrium_with": ["solid Ca₄(CN₂)N₂ from the Materials Project", "solid Ca₂C₃ from our own calculations"]}, "opposite_growth": {"chemical_potentials_from_elements_at_0_K_eV": {"Ca": -2.04}, "in_equilibrium_with": ["elemental C", "N₂ gas at 1000 K and 1 bar"], "adds_to_formation_energy_eV": 1.53}, "unpaired_electrons": {"+2": 0, "+1": 1, "0": 0}, "capture_of_a_carrier": {"charge_before": 1, "captures": "hole", "zero_phonon_line_eV": 2.52, "relaxation_energy_eV": 0.68, "mean_phonon_energy_meV": 76, "huang_rhys_factor": null, "classical_barrier_to_nonradiative_capture_eV": null, "emission_peak_if_radiative_eV": 1.83, "emission_width_at_300_K_eV": 0.57}}, "ground_state": {"method": "r²SCAN", "program": "our DFT code", "energy_above_hull_meV_per_atom": 0, "magnetic_order": "none"}, "notes_on_the_results": {"notes": ["Aligned by the mean electrostatic potential, HSE06's valence-band top lies 0.49 eV below r²SCAN's, and its conduction-band bottom 0.34 eV above r²SCAN's, whose gap is 3.99 eV with the supercell's settings. Unless it is said below, a deep level stays put while those edges move, so its depth changes by that edge's shift.", "The formation energies and levels are from single points in our DFT code with r²SCAN, at the same k-point, on the structures that VASP relaxed: the perfect cell's and the defect's at charges of +2, +1, 0, −1, −2, −3 and −4. The elements' energies are our DFT code's too, as the chemical potentials are. The structures, the spins, the orbitals that decide which states count and the relaxation that follows a capture are VASP's. So are r²SCAN's own gap and band edges above, and the energy by which the perfect crystal traps a carrier, which therefore compares only roughly with the energies here.", "At a charge of +2, it has 3 C at 2.34 Å, 6 N at 2.41 to 2.57 Å and 4 Ca at 3.14 to 3.33 Å. At a charge of +1, with one unpaired electron and 44% of the atoms' spin on one Ca and one C, it has 3 C at 2.36 Å, 6 N at 2.46 to 2.50 Å and 1 Ca at 3.01 Å. At a charge of 0, it has 6 N at 2.20 to 2.58 Å and 3 C at 2.38 to 2.45 Å. At a charge of −1, with one unpaired electron and 70% of the atoms' spin on one C and two N, it has 6 N at 2.25 to 2.60 Å and 3 C at 2.41 to 2.51 Å. At a charge of −2, it has 6 N at 2.29 to 2.60 Å and 3 C at 2.40 to 2.56 Å.", "At a charge of −4 it or the atoms near it can rearrange, but the best such structure that was found misses being stable by 0.57 eV where it comes nearest: it has 6 N at 2.31 to 2.36 Å, 3 C at 2.59 Å and 1 Ca at 2.79 Å.", "From its element at 0 K, whatever else that would form, it costs 0.51 eV less.", "At a charge of +1 the defect can capture a hole from the valence-band top, which frees 2.52 eV. The atoms then move, by 2.8 amu^½ Å in mass-weighted distance, and give 0.68 eV to phonons, so the emission peaks at 1.83 eV. Of that relaxation, 0.40 eV is the correction for the cell's size, mostly for the ions' polarisation beyond it. The motion and its forces are only those within the cell. By the forces that set off that motion, the phonons' mean energy is 76 meV. That makes the band 0.54 eV wide at half its height in the cold, and 0.57 eV at 300 K. The classical barrier to capture and the Huang–Rhys factor are too sensitive to the small forces that were left on the initial structure to be given. Any error in HSE06's gap passes into these energies. Stiff modes rule the phonons' mean energy, so a Huang–Rhys factor made from it would be a lower bound. The hole is taken from its band's edge, though by this method it first traps itself in this crystal, by 0.17 eV, which would lower the zero-phonon line by as much. In our tests in GaN, this method's emission peaks were 0.15 to 0.9 eV too low.", "At a charge of −1 or −2 the defect has more electrons than its kind usually holds. The extra electrons may be trapped on the host's atoms beside it, and no run shows whether they would be lower if trapped far away.", "At a charge of −1, but for the move of the conduction-band bottom to HSE06's, electrons are bound hardly more deeply than in the perfect crystal, if at all, and may lie on the host. So that charge isn't counted. Whether a charge more negative than 0 is stable isn't known, since that turns on an energy that this method can't give.", "These numbers aren't settled, and are only for information. With the Fermi level at the valence-band top, the formation energy came out at 6.76 eV at a charge of −1, 10.92 eV at −2, 15.93 eV at −3 and 21.13 eV at −4. Counted from the valence-band top, the runs put the level (0/−1) at 4.02 eV and the level (−1/−2) at 4.16 eV.", "N₂ is taken as no richer than at 1000 K and 1 bar, and all else is at 0 K. With the Fermi level less than 1.41 eV above the valence-band top its energy is below zero, so it would form until it had pushed the Fermi level back."]}, "run_times": {"this_property": ["Our DFT code, r²SCAN single point, 9 runs: from 3 s (4 atoms, 196 k-points) to 45 s (65 atoms, 1 k-point, spin-polarised, charged cell) on 4 vCPUs, summing to 3.9 min.", "Our DFT code, HSE06 single point with band energies (4 atoms, 108 k-points, bands at 3 k-points): 8 s on 16 vCPUs (AMD EPYC).", "Our DFT code, r²SCAN single point with band energies (4 atoms, 320 k-points, bands at 4 k-points): 5 s on 4 vCPUs (AMD EPYC).", "Our DFT code, r²SCAN DFPT Γ-point phonons, permittivity and Born charges with their ground state (4 atoms, 196 k-points, further k-points of its own for the field's response): 13 s on 4 vCPUs (AMD EPYC).", "pydefect, finite-size charge corrections, 21 runs: 2 to 4 s each on 4 vCPUs, summing to 54 s.", "Its runs, timed or not, include those on the perfect crystal, and any on an element, but not those behind its hull of competing phases."]}}